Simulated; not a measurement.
{"formula": "Mn3Pt", "space_group": "I4/mmm", "property": "Bader charges", "method": {"name": "r²SCAN, with Bader's analysis of the density", "program": "our DFT code", "known_error": "In our tests on over 100 crystals, our DFT code's and VASP's mean charges of an element differed by 0.01 e in the median, and by about 0.3 e at most, in perchlorates, where our DFT code's match a calculation with all the electrons."}, "notes": ["Sites are numbered by element in the order of the structure's list, and are given only where an element's atoms differ by 0.05 e or more.", "A Bader charge is not an oxidation state: in a salt it's usually smaller, and in an alloy it also counts how the atoms share the space.", "Our own script averages the atoms' charges, and gives any maximum of the density on a bond between two like atoms of a non-metal or metalloid to those atoms.", "Electrons between the atoms, as in an electride, count as an atom's unless the density has a maximum there.", "The values leave out spin–orbit coupling.", "The remaining notes are on the crystal's structure and ground state.", "r²SCAN can give a metal moments that are too large, or that the real one lacks, and can choose the wrong order.", "r²SCAN's large moments on Mn made several metals' volumes over 5% too large in our tests."], "caution": "The crystal's structure or ground state is in some doubt; see the notes after the results.", "structure": {"cell": {"a": 3.914, "c": 7.632}, "sites": [["Mn", "2a", 0, 0, 0], ["Mn", "4d", 0, 0.5, 0.25], ["Pt", "2b", 0, 0, 0.5]], "relaxed_in": "r²SCAN", "starting_structure": "a calculated one from the Alexandria database"}, "values": {"mean_charges_e": {"Mn": 0.56, "Pt": -1.67}, "charges_of_unlike_sites_e": {"Mn1": 0.52, "Mn2": 0.57}, "mean_basin_volumes_Å3": {"Mn": 12.1, "Pt": 22.2}}, "ground_state": {"method": "r²SCAN", "program": "our DFT code", "energy_above_hull_meV_per_atom": 0, "magnetic_order": "antiferromagnetic"}, "notes_on_the_results": {"notes": ["The remaining notes are on the crystal's structure and ground state.", "A non-collinear magnetic order, of which none was calculated, is likely to be lower.", "In its magnetic order, a distortion strains the crystal by up to 2.6% and shifts atoms by up to 0.05 Å, which is averaged out in the structure that is given."]}, "run_times": {"this_property": ["Our DFT code, r²SCAN single point with Bader charges (8 atoms, 810 k-points, spin-polarised): 24 s on 16 vCPUs (AMD EPYC)."]}}